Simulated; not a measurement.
{"title": "A matched pair for the selective deposition of HfO₂: HfCl₄, with triazole as the inhibitor, on Cu(111) and on HfO₂", "precursor": "HfCl₄ [hafnium tetrachloride]", "inhibitor": "triazole [1,2,4-triazole]", "co-reactant": "H₂O [water]", "series": ["Selective deposition: HfCl₄ [hafnium tetrachloride], after each inhibitor, on two surfaces. The first is bare Cu(111), and the second is amorphous HfO₂ with 6.7 OH per nm²"], "method": "Plane-wave PAW DFT, on periodic slabs. Learned potentials quenched any glass and proposed the poses and paths, and r²SCAN+rVV10 refined the lowest, so it gives the structures, bond lengths and charges. The other functionals' energies are single points on those structures, with hybrids only where the slab has a gap. A lower pose or path may exist, and only a few sorts of first reaction were searched. On a layer those were up to three sorts at what is left of the surface, and one attack on the inhibitor.", "known_errors": "Such calculations failed our test of whether they predict a measured selectivity. A kinetic rule, which we fixed beforehand, turned their energies into a call of growth on one surface, on the other, or with no selectivity. It was right for 22 of 50 published cases (44%), where always saying “no selectivity” is right for 25. Of the 25 selective cases it got 6 and had 3 backwards, and it called 9 of the other 25 selective. Where all the functionals agreed it was right for 19 of 38. On 24 further cases it got 11, as does that same guess. This tests the slabs, the energies and that rule together, and says nothing of any one energy's accuracy. The simpler comparisons of rates that are given here weren't tested themselves, and neither they nor the methods' agreement should be read as a forecast of whether or where a film grows. Each surface is one small, ideal patch, which is taken to stay as it is. A rate is that of the most reactive site that was found, however scarce, so a face with few such sites can seem as reactive as one with many. Steps, grain boundaries, dirt, later reactions, the precursor's decomposition in the gas and the growth of nuclei are left out, so a ratio of first steps' rates isn't a film's selectivity. This method's transition states missed our check against measurements: r²SCAN+rVV10 put 18 of 19, mostly of small molecules on silicon and metals, lower against the gas than experiments do, and was off by 0.38 eV on average (76% of their mean size, or 3.7 decades in a rate at 250 °C), and rev-vdW-DF2 by 0.30 eV (59%). A second check judged r²SCAN+rVV10's mean errors by pass marks that we fixed beforehand. Its measurements are mostly of small molecules, and its desorptions mostly of weakly bound ones, near 200 K. The 55 free-energy barriers to desorption from metals were 22% off, mostly too high, which passes, but is no better than guessing one value for all (rev-vdW-DF2 was 30% off, mostly too low, and misses). Without Au and Ag r²SCAN+rVV10's error is 32%, which would miss. The 31 on bare oxides and graphite were 18% off, which passes (rev-vdW-DF2 was 29% off, and misses). The 20 prefactors of desorption were 1.5 decades off, mostly too high, which only just passes, but is no better than guessing one value for all. The 16 free-energy barriers to a first reaction on metals were 26% off, mostly too low, which misses (rev-vdW-DF2 was 26% off, mostly too low, and misses). The 14 free-energy barriers to a layer's decomposition on metals were 51% off, mostly too high, which misses, and is no better than guessing one value for all (rev-vdW-DF2 was 50% off, and misses). The worst was four times too high, in a perfect layer that left its fragments no free site, and 3 more layers gave no value. The 10 chances that a precursor reacts at a collision were 4.2 decades off, too high in 8, which misses, and is no better than guessing one value for all (rev-vdW-DF2 was 4.0 decades off, too high in 8, and misses). About half of those references are our estimates from the dose that saturates a face, whereas the calculation is for its best site. The 12 chances that H₂ or CH₄ reacts at a collision with a metal were 1.6 decades off, too high in 12, which passes (rev-vdW-DF2 was 1.0 decades off, too high in 10, and passes). The 43 full layers' densities were 27% off, which misses. On metals the outcome was right for 42 of 43 molecules that react on heating, and 18 of 27 that leave whole, which misses. Another 5 of its slowest cases hadn't ended. No rate was checked for a precursor of Mo, Ru or Hf, on a native oxide, or for any precursor on a layer.", "definitions": "Energies are electronic ones, in eV, with no zero-point term. A binding energy, a top and a reaction energy count from the surface and the molecule apart, and are negative where they lie lower. A reaction's top is its highest saddle, or what stands in for one, and its products may lie higher still. Its barrier is that top above the whole molecule's bound state, as it's given. No barrier was searched between that state and the gas or a path's start, so the desorption barrier is taken as the binding's size. A reaction's values are those of the site where its path was followed, and its product may lie lower at another. A table of the fastest reaction's rates takes each method's own fastest at each temperature. But on a layer each reaction's way in from the gas was followed too, and gives the top where it's the harder step. A layer's loss counts from the intact layer, with any co-reactant apart. It's that of one of the better-held molecules, so a weaker one may go sooner, and the last ones later. A method that has no value for it is given r²SCAN+rVV10's in the fates. Those and the uptakes are a freshly dosed layer's, before any co-reactant. A star marks what is bound to the surface, and ·H a molecule or ligand that has taken up a hydrogen.", "rates": {"about": "Rates are by transition-state theory, from each named method's energies on r²SCAN+rVV10's structures, with a value for each temperature. The spread is the range of the methods' logarithms. rev-vdW-DF2 and optB88-vdW are close kin, so their agreement shows little. Gases are ideal, with their translation, rigid rotation, symmetry number and spin. Calculated vibrations are r²SCAN+rVV10's harmonic ones, of the whole molecule and of the surface's light atoms that it engages. A small imaginary one counts as real, and any under 50 cm⁻¹ is raised to that. Vibrations from the clean face are r²SCAN+rVV10's harmonic ones for the same sort of state without the inhibitor, so they leave out any entropy that crowding takes. Estimated vibrations come from a rule of ours, which turns a gas's rigid motions into soft vibrations and is fitted to calculated ones, so their prefactors are only typical ones. On 919 calculated states, most of them outside that fit, it misses the free energy's thermal part by 12% on average (about 13-fold in a rate at 280 °C), and by far more with bulky ligands, so it's shifted to match a like calculated state where there is one. Every site is taken to cover 0.2 nm², to match the calculated one, to ignore its neighbours and to trap each molecule that strikes it while it's empty. Desorption follows from that by detailed balance. “At once” marks a constant over kT/h, about 10¹³ s⁻¹, where this theory fails and no spread is given. A reaction's rate is how fast an unreacted site is converted for good, if that were its only reaction. A product can fall back until its by-product leaves, or until a further step uses it up, which is assumed to take a second. Only the time that a site spends unreacted is counted, so a rate can exceed that step's. A layer's group that leaves as a molecule counts as lost only once it's in the gas. An H atom that splits off an arriving molecule on a metal is assumed not to return. The rate includes the wait for a molecule, so it can't exceed the collisions, and methods that all reach that limit may still differ on the barrier. Tunnelling, other conformers and a weakly bound molecule's free gliding are left out, so the spread isn't the whole error. These are single steps on an ideal face, and not rates of growth.", "celsius": [150, 250, 350], "pressures_Pa": {"precursor": 10, "inhibitor": 100, "co-reactant": 100}}, "surfaces": {"Cu(111)": {"is": "bare Cu(111)", "work_function_eV": {"r²SCAN+rVV10": 4.93}}, "HfO₂": {"is": "amorphous HfO₂ with 6.7 OH per nm²", "note": "This is one patch of 1.2 nm² of one glass, whose sites differ from each other and from other patches'.", "slab's_band_edges_from_the_vacuum_eV": {"r²SCAN+rVV10": {"highest_filled": -5.69, "lowest_empty": -1.4}, "HSE06-D3(BJ)": {"highest_filled": -6.39, "lowest_empty": -1.07}}}}, "precursor_on_the_clean_surfaces": {"Cu(111)": {"cell": "0.88 nm², 64 atoms before the gas, 4×4 k-points and 510 eV", "whole_molecule": {"held_by": "4 bonds between its Hf and the face's Cu and 3 bonds between its Cl and the face's Cu", "shortest_distances_Å": {"its Hf to the face's Cu": 2.51, "its Cl to the face's Cu": 2.43}, "its_most_stretched_bond": "Hf–Cl, by 8%", "bader_charge_of_the_bound_molecule_e": -0.3, "binding_energy_eV": {"r²SCAN+rVV10": -1.24, "rev-vdW-DF2": -0.72, "optB88-vdW": -0.78, "spread": "0.52 eV (42%)"}, "vibrations": "calculated", "desorption": {"log10_prefactor_per_second_at_250_C": 16.5, "log10_rate_constant_per_second": {"r²SCAN+rVV10": [3.0, 5.6, 7.4], "rev-vdW-DF2": [9.2, 10.6, 11.6], "optB88-vdW": [8.5, 10.1, 11.1], "spread": [6.2, 5.0]}}}, "fastest_reaction_by_r²SCAN+rVV10_at_250_C": {"equation": "HfCl₄ → HfCl₃* + Cl*", "doubts": ["Some of these results are doubtful; see the notes after them."], "sort": "scission of its Hf–Cl bond", "lengths_at_its_top_Å": {"Hf–Cl, parting": 2.95}, "bader_charge_of_the_gas's_atoms_at_its_end_e": -0.21, "reaction_energy_eV": {"r²SCAN+rVV10": -1.19, "rev-vdW-DF2": -0.71, "optB88-vdW": -0.77, "spread": "0.48 eV (40%)"}, "vibrations": "calculated", "log10_prefactor_per_second_at_250_C": 12.8, "notes_on_the_results": {"doubts": ["By r²SCAN+rVV10 at 250 °C its product mostly falls back, so its rate rests on the assumed further step, and would be higher if that is quicker, as when its parts move apart on the metal or one of them desorbs."]}}}, "HfO₂": {"cell": "1.19 nm², 105 atoms before the gas, 1×1 k-points and 540 eV", "whole_molecule": {"held_by": "2 bonds between its Hf and the face's O, 1 bond between its Cl and the face's Hf and 2 hydrogen bonds between its Cl and the face's H", "shortest_distances_Å": {"its Hf to the face's O": 2.13, "its Cl to the face's Hf": 2.75, "its Cl to the face's H": 2.24}, "its_most_stretched_bond": "Hf–Cl, by 9%", "bader_charge_of_the_bound_molecule_e": -0.12, "binding_energy_eV": {"r²SCAN+rVV10": -2.85, "rev-vdW-DF2": -2.36, "optB88-vdW": -2.59, "HSE06-D3(BJ)": -3.03, "ωB97M-V": -3.01, "spread": "0.67 eV (24%)"}, "vibrations": "calculated", "desorption": {"log10_prefactor_per_second_at_250_C": 17.6, "log10_rate_constant_per_second": {"r²SCAN+rVV10": [-15.0, -8.7, -4.5], "rev-vdW-DF2": [-9.2, -4.1, -0.6], "optB88-vdW": [-11.9, -2.5], "HSE06-D3(BJ)": [-17.2, -10.5, -6.0], "ωB97M-V": [-16.9, -10.3, -5.9]}}}, "fastest_reaction_by_r²SCAN+rVV10_at_250_C": {"equation": "O–H* + HfCl₄ → O–HfCl₃* + HCl", "sort": "exchange of its Cl with the face's O–H", "lengths_at_its_top_Å": {"O–H, parting": 1.39, "H–Cl, forming": 1.43, "Hf–O, forming": 1.88}, "reaction_energy_with_the_by_product_in_the_gas_eV": {"r²SCAN+rVV10": -1.53, "rev-vdW-DF2": -1.23, "optB88-vdW": -1.38, "HSE06-D3(BJ)": -1.68, "ωB97M-V": -1.65, "spread": "0.45 eV (29%)"}, "desorption_barrier_of_the_by_product_eV": {"r²SCAN+rVV10": 0.39, "rev-vdW-DF2": 0.37, "optB88-vdW": 0.41, "HSE06-D3(BJ)": 0.42, "ωB97M-V": 0.34, "spread": "0.08 eV (21%)"}, "vibrations": "calculated", "log10_prefactor_per_second_at_250_C": 12.5}, "other_reactions": [{"equation": "HfCl₄ → HfCl₃* + Cl*", "r²SCAN+rVV10": {"reaction_energy_eV": -2.65}, "notes_on_the_results": {"doubts": ["At 250 °C its product mostly falls back."]}}]}}, "inhibitor_on_the_clean_surfaces": {"Cu(111)": {"cell": "0.88 nm², 64 atoms before the gas, 4×4 k-points and 510 eV", "whole_molecule": {"held_by": "1 bond between its N and the face's Cu", "shortest_distances_Å": {"its N to the face's Cu": 2.02}, "bader_charge_of_the_bound_molecule_e": 0.04, "binding_energy_eV": {"r²SCAN+rVV10": -0.95, "rev-vdW-DF2": -0.75, "optB88-vdW": -0.8, "spread": "0.20 eV (21%)"}, "vibrations": "calculated", "desorption": {"log10_prefactor_per_second_at_250_C": 16.5, "log10_rate_constant_per_second": {"r²SCAN+rVV10": [8.3, 9.6], "rev-vdW-DF2": [8.7, 10.2, 11.2], "optB88-vdW": [8.1, 9.7, 10.8]}}}, "fastest_reaction_by_r²SCAN+rVV10_at_250_C": {"equation": "triazole → C₂H₂N₃* + H*, by N–H scission", "doubts": ["Some of these results are doubtful; see the notes after them."], "sort": "scission of its N–H bond", "lengths_at_its_top_Å": {"N–H, parting": 1.47}, "bader_charge_of_the_gas's_atoms_at_its_end_e": -0.87, "reaction_energy_eV": {"r²SCAN+rVV10": -1.24, "rev-vdW-DF2": -0.82, "optB88-vdW": -0.85, "spread": "0.42 eV (34%)"}, "vibrations": "calculated", "log10_prefactor_per_second_at_250_C": 13.0, "notes_on_the_results": {"doubts": ["By r²SCAN+rVV10 at 250 °C its H could return within a second, so its rate holds only if that H is carried off."]}}, "other_reactions": [{"equation": "triazole → C₂H₂N₃* + H*, by C–H scission", "r²SCAN+rVV10": {"reaction_energy_eV": -0.9}}, {"equation": "triazole → C₂H₃N₃*, with its ring open", "doubts": ["Some of these results are doubtful; see the notes after them."], "r²SCAN+rVV10": {"reaction_energy_eV": -1.31}, "notes_on_the_results": {"doubts": ["Its reaction energy is that of a lower form of the product, to which no way was calculated."]}}]}, "HfO₂": {"cell": "1.19 nm², 105 atoms before the gas, 1×1 k-points and 540 eV", "whole_molecule": {"held_by": "1 bond between its N and the face's Hf and 1 hydrogen bond between its H and the face's O", "shortest_distances_Å": {"its N to the face's Hf": 2.46, "its H to the face's O": 2.23}, "bader_charge_of_the_bound_molecule_e": 0.03, "binding_energy_eV": {"rev-vdW-DF2": -1.31, "optB88-vdW": -1.49, "HSE06-D3(BJ)": -1.51}, "vibrations": "calculated", "desorption": {"log10_prefactor_per_second_at_250_C": 17.3, "log10_rate_constant_per_second": {"r²SCAN+rVV10": [0.7, 3.9, 6.1], "rev-vdW-DF2": [3.1, 5.8, 7.7], "optB88-vdW": [0.9, 4.1, 6.2], "HSE06-D3(BJ)": [0.6, 3.8, 6.0], "ωB97M-V": [-0.3, 3.1, 5.3], "spread": [3.4, 2.7, 2.4]}}}, "fastest_reaction_by_r²SCAN+rVV10_at_250_C": {"equation": "OH* + triazole → C₂H₂N₃* + H₂O", "sort": "condensation of its N–H with the face's O–H group", "lengths_at_its_top_Å": {"N–H, parting": 1.32, "H–O, forming": 1.18, "Hf–N, forming": 2.34}, "desorption_barrier_of_the_by_product_eV": {"r²SCAN+rVV10": 0.79, "rev-vdW-DF2": 0.64, "optB88-vdW": 0.7, "HSE06-D3(BJ)": 0.67, "ωB97M-V": 0.78, "spread": "0.15 eV (19%)"}, "vibrations": "calculated", "log10_prefactor_per_second_at_250_C": 12.8, "notes_on_the_results": {"doubts": ["A path with a saddle 0.14 eV lower was passed over, for its poorer product or its other stages."]}}, "other_reactions": [{"equation": "triazole → C₂H₂N₃* + H*, by N–H scission", "r²SCAN+rVV10": {"reaction_energy_eV": -1.15}, "notes_on_the_results": {"doubts": ["At 250 °C its product mostly falls back."]}}]}}, "inhibitor_layers": {"Cu(111)": {"form": "a layer of C₂H₂N₃ from triazole, held by N–Cu bonds (triazole → C₂H₂N₃* + ½ H₂)", "molecules_in_the_cell": 8, "molecules_per_nm2": 5.4, "height_Å": 3.9, "bonds_to_the_face": {"N–Cu": {"for_each_molecule": 2.4, "mean_Å": 2.02}}, "share_of_the_face_hidden_from_above": 0.95, "widest_opening_from_above_Å": 0.9, "energy_of_adding_the_first_eV": {"r²SCAN+rVV10": -0.91, "rev-vdW-DF2": -0.66, "optB88-vdW": -0.74, "spread": "0.25 eV (27%)"}, "loss_by_H₂O": {"equation": "C₂H₂N₃* + H₂O → triazole + OH*", "doubts": ["An estimate of a top's vibrations is raised by 0.13 eV at 500 K, which is the median excess of the calculated ones in like losses.", "Some of these results are doubtful; see the notes after them."], "vibrations": "calculated and estimated", "notes_on_the_results": {"doubts": ["A constrained structure stands in for its transition state, so its rate is rough.", "This is of H₂O's binding. The face has rearranged under the bound molecule, in that 2 of its Cu–N bonds parted. The binding includes that, and no barrier to it was searched for.", "The layer is crowded, in that its weakest molecule gains 0.3 eV less than a lone one in r²SCAN+rVV10. Any one molecule's loss can relieve that, so a fast loss may only thin the layer."]}}}}, "precursor_on_a_full_layer": {"Cu(111)": {"cell": "1.48 nm², with 164 atoms in the slab and its layer, 2×2 k-points and a cutoff of 510 eV", "whole_molecule": {"held_by": "bonding of its Hf to an inhibitor's N", "shortest_distances_Å": {"its Hf to an inhibitor's N": 2.41}, "height_of_its_Hf_above_the_undisturbed_layer's_highest_heavy_atom_Å": 1.9, "bader_charge_of_the_bound_molecule_e": -0.08, "binding_energy_eV": {"r²SCAN+rVV10": -1.67, "rev-vdW-DF2": -1.48, "optB88-vdW": -1.7, "spread": "0.22 eV (13%)"}, "vibrations": "estimated", "desorption": {"log10_prefactor_per_second_at_250_C": 16.8, "log10_rate_constant_per_second": {"r²SCAN+rVV10": [-2.4, 1.3, 3.8], "rev-vdW-DF2": [0.0, 3.2, 5.4], "optB88-vdW": [-2.7, 3.6]}}}}, "HfO₂": {"note": "These take the layer as given, though r²SCAN+rVV10 doesn't show it to stay at 250 or 350 °C.", "cell": "1.19 nm², with 130 atoms in the slab and its layer, 1×1 k-points and a cutoff of 540 eV", "whole_molecule": {"held_by": "bonding of its Hf to an inhibitor's N", "shortest_distances_Å": {"its Hf to an inhibitor's N": 2.35}, "bader_charge_of_the_bound_molecule_e": -0.06, "binding_energy_eV": {"r²SCAN+rVV10": -1.4, "rev-vdW-DF2": -1.25, "optB88-vdW": -1.45, "HSE06-D3(BJ)": -1.52, "ωB97M-V": -1.52, "spread": "0.27 eV (19%)"}, "vibrations": "estimated", "desorption": {"log10_prefactor_per_second_at_250_C": 18.2, "log10_rate_constant_per_second": {"r²SCAN+rVV10": [1.7, 4.9, 7.0], "rev-vdW-DF2": [3.5, 8.2], "optB88-vdW": [6.6], "HSE06-D3(BJ)": [0.2, 3.7, 6.0], "ωB97M-V": [0.3, 3.7, 6.0]}}}, "other_reactions": [{"equation": "HfCl₄ → HfCl₃* + Cl*", "doubts": ["Some of these results are doubtful; see the notes after them."], "notes_on_the_results": {"doubts": ["At 250 °C its product mostly falls back.", "Other bonds changed too, or an inhibitor was pushed up, and the energies include that."]}}]}}, "precursor_on_a_layer_with_one_molecule_missing": {"Cu(111)": {"cell": "1.48 nm², with 157 atoms in the slab and its layer, 2×2 k-points and a cutoff of 510 eV", "doubts": ["Some of these results are doubtful; see the notes after them."], "not_searched": ["No further reaction was searched, since in the learned potential the precursor reacts freely with the face itself."], "whole_molecule": {"held_by": "bonding of its Hf to an inhibitor's N and bonding of its Cl to the face's Cu", "shortest_distances_Å": {"its Cl to the face's Cu": 2.43, "its Hf to an inhibitor's N": 2.33}, "height_of_its_Hf_above_the_undisturbed_layer's_highest_heavy_atom_Å": 0.8, "bader_charge_of_the_bound_molecule_e": -0.01, "binding_energy_eV": {"r²SCAN+rVV10": -1.92, "rev-vdW-DF2": -1.46, "optB88-vdW": -1.69, "spread": "0.46 eV (24%)"}, "vibrations": "estimated", "desorption": {"log10_prefactor_per_second_at_250_C": 16.8, "log10_rate_constant_per_second": {"r²SCAN+rVV10": [-1.0, 1.8], "rev-vdW-DF2": [0.2, 3.4, 5.6], "optB88-vdW": [-2.6, 3.6]}}}, "fastest_reaction_by_r²SCAN+rVV10_at_250_C": {"equation": "HfCl₄ → HfCl₃* + Cl*", "doubts": ["Some of these results are doubtful; see the notes after them."], "sort": "scission of its Hf–Cl bond", "lengths_at_its_top_Å": {"Hf–Cl, parting": 3.18}, "reaction_energy_eV": {"r²SCAN+rVV10": -1.76, "rev-vdW-DF2": -1.4}, "vibrations": "from the clean face and estimated", "log10_prefactor_per_second_at_250_C": 13.1, "notes_on_the_results": {"doubts": ["By r²SCAN+rVV10 at 250 °C its product mostly falls back, so its rate rests on the assumed further step, and would be higher if that is quicker, as when its parts move apart on the metal or one of them desorbs.", "The search moved inhibitors by up to 1.7 Å across the face, and the energies include that. No barrier to those moves was calculated, so the layer may block more than this shows."]}}, "notes_on_the_results": {"doubts": ["The search moved inhibitors by up to 2.5 Å across the face, and the energies include that. No barrier to those moves was calculated, so the layer may block more than this shows."]}}}, "comparison": {"about": "These are calculated steps on ideal slabs, and no forecast of whether or where a film grows, even where the methods agree. A rule that we built on such steps called 22 of 50 published cases of selective deposition rightly (44%), where always saying “no selectivity” gets 25. What follows comes from the same states as the rates above. The precursor's uptake is how often an empty site gains it for at least a second. Where the bound molecule stays that long, every collision is assumed to count, less any that a calculated saddle before that state turns back. Otherwise it's the collisions times the chance of its likeliest reaction that leaves its central atom there. It has a range where a product can fall back or carry that atom off, or where the whole molecule, if it ignored its neighbours, would fill most sites but leaves within a second, as the further step that uses that state up takes a second or no time. Where r²SCAN+rVV10 has a by-product leave within that second, its calculated exit is the further step, and gives no range. By our own criterion the inhibitor stays where a lone molecule takes the layer's form within 100 s at 100 Pa, and then can't return to the gas within a second. A form that loses an H to a metal, or an acidic one to a bare metallic nitride's N or a metal's adsorbed O (whose hop to the metal is assumed), stays instead unless it's over 0.2 eV uphill in free energy, with that H adsorbed or gone as H₂ at 0.1 Pa, and always where we lack the H's energy. The layer is then taken to be complete, unless heat removes one of its molecules, or takes one over the top of a scission on a metal (other than a β hydrogen's), within a second, which may only thin it, and the precursor then has no rate. Nor has it where a form that wouldn't last crosses such a top, or loses one of two fragments other than H, sooner than it returns to the gas. Otherwise, where no form stays the surface is taken to be clean, though a few molecules may still break there, and where only another form does, whose layer wasn't calculated, the precursor has no rate. A layer is full by our own cut-off on what a further molecule gains, and a missing molecule's site is as it was before the inhibitor came. Further bonds, cross-links and reactions of a molecule's leftover ligands are left out, and only a few sorts of loss were searched. A form that has given off a by-product is assumed not to return, though on a hydroxylated oxide it might, by taking a neighbouring OH's proton.", "the_inhibitor's_fate": {"Cu(111)": {"note": "These leave out its decomposition, which has no calculated rate.", "r²SCAN+rVV10": ["stays unless it decomposes", "stays unless it decomposes", "stays unless it decomposes"], "rev-vdW-DF2": ["stays but may not fill its layer", "stays but may not fill its layer", "stays but may not fill its layer"], "optB88-vdW": ["stays unless it decomposes", "stays but may not fill its layer", "stays but may not fill its layer"]}, "HfO₂": {"r²SCAN+rVV10": ["stays", "thins or decomposes", "thins or decomposes"], "rev-vdW-DF2": ["thins or decomposes", "thins or decomposes", "thins or decomposes"], "optB88-vdW": ["stays", "thins or decomposes", "thins or decomposes"], "HSE06-D3(BJ)": ["stays", "thins or decomposes", "thins or decomposes"], "ωB97M-V": ["stays", "stays", "thins or decomposes"]}}, "log10_of_the_precursor's_uptake_on_Cu(111)_over_that_on_HfO₂": {"without the inhibitor": {"r²SCAN+rVV10": ["-3.0 to 0.0", "-5.5 to 0.0", "-7.2 to 0.0"], "rev-vdW-DF2": ["-8.8 to 0.0", "-10.2 to 0.0", "-11.1 to -0.1"], "optB88-vdW": ["-8.1 to 0.0", "-9.6 to 0.0", "-10.6 to 0.0"], "spread": [5.8, 4.7, 3.9]}}, "at_250_C": {"the inhibitor": "By r²SCAN+rVV10, on Cu(111) the inhibitor stays unless it decomposes, and on HfO₂ it thins or decomposes. On Cu(111) the layer's form lasts only if the H that it loses is carried off. On Cu(111) H₂O removes a better-held molecule of the layer in very roughly 10^-1 s (C₂H₂N₃* + H₂O → triazole + OH*, +0.6 eV), which may only thin it, as it's crowded. What that leaves can differ from the calculated gap. On Cu(111) no rate is given for the layer's loss by heat. On HfO₂ heat removes a better-held molecule of the layer in about 10^-1 s (C₂H₂N₃* + H* → triazole, +2.0 eV), which may only thin it, as it's crowded. What that leaves can differ from the calculated gap. By ωB97M-V, on HfO₂ it stays.", "without the inhibitor": "By r²SCAN+rVV10, on Cu(111) the precursor is taken up by reacting (HfCl₄ → HfCl₃* + Cl*), at about 10^-1 s⁻¹, or at about 10^4 s⁻¹ if that product, which can fall back, is used up at once. On HfO₂ the precursor binds by 2.8 eV and stays, and is assumed to be taken up at every collision, which is an upper limit, as any barrier on its way in is left out. Its calculated uptake is left undecided between the two by all 3 methods."}}, "run_times": {"about": "Measured hours of all the calculations that this pair draws on, most of which other records share. A card is a GPU.", "programs": ["dft", "dft", "PET-MAD-S 1.6.0", "dft-python", "simple-dftd3 1.7"], "r²SCAN+rVV10": {"core_hours": 1297.41}, "rev-vdW-DF2": {"core_hours": 147.82}, "optB88-vdW": {"core_hours": 165.89}, "HSE06-D3(BJ)": {"core_hours": 200.73, "card_hours": 0.05}, "ωB97M-V": {"core_hours": 535.91, "card_hours": 0.14}, "searches, and other runs": {"core_hours": 604.02, "card_hours": 0.33}}}